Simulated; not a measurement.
{"formula": "La4AuZn", "space_group": "Pnma", "property": "orbital make-up of the electronic states", "method": {"name": "r²SCAN, with Löwdin's projections of the states", "program": "our DFT code", "known_error": "In our tests on 61 crystals, our DFT code and VASP agreed within 0.05 eV on a centre and 1 point on a share nine times in ten, but another choice of orbitals often changes a share by 10 to 60% of itself, and typically moves a centre by 0.1 eV, or by 0.3 for an early metal's d and 0.7 for a metal's p."}, "notes": ["Our DFT code projects the states on free atoms' orbitals, made orthogonal by Löwdin's method, and our own script averages over energy, so counts and shares are approximate.", "A shell's centre is the mean energy of the middle 80% of its filled states, over all its element's atoms, and its marks are the means around their 10% and 90% points. Its count includes its share of the bonds, so a formally empty shell has one too.", "In our tests against measurement (in arXiv:1505.05245 and arXiv:2007.11150), r²SCAN put the d states of Zn and Cd 1.6 to 3.2 eV too high.", "Energies are from the Fermi level, and states are counted down to −12 eV, or −17 for La 5d and Zn 3d. A shell may have gaps between its marks, so its centre is a mean and needn't be a level. Weight in a distant band can pull a mark far out, and the centre too.", "Densities of states are of both spins, and are converged to about 5%, except beside narrow peaks and in dips. Those at the Fermi level are averaged over about 0.1 eV, so beside a steep edge they take in its tail.", "The rest of the states lies in shells that aren't named, such as most elements' outer s, or in no orbital, as between the atoms. Most metals' empty p shells aren't projected on, so their neighbours' counts and shares take in part of that weight.", "The d shell of La is wide enough to take in part of the neighbours' states, so its weight in the filled states and at the Fermi level can be too high.", "The f shell of La is empty in the free atom, so its count is mixed in from other states, and its weight in the filled states and at the Fermi level depends much on the projection.", "These states are calculated without spin–orbit coupling, which would split Au 5d."], "caution": "The crystal's structure or ground state is in some doubt; see the notes after the results.", "structure": {"cell": {"a": 8.252, "b": 4.89, "c": 18.275}, "sites": [["La", "4c", 0.0497, 0.25, 0.0677], ["La", "4c", 0.0351, 0.25, 0.7853], ["La", "4c", 0.1377, 0.25, 0.3405], ["La", "4c", 0.1321, 0.25, 0.5602], ["Au", "4c", 0.2827, 0.25, 0.191], ["Zn", "4c", 0.2453, 0.25, 0.9313]], "relaxed_in": "r²SCAN", "starting_structure": "a calculated one from the Alexandria database"}, "values": {"filled_shells": {"La 5d": {"electrons_per_atom": 2.4, "centre_eV": -1.26, "lower_mark_eV": -4.4, "upper_mark_eV": -0.2}, "La 4f": {"electrons_per_atom": 0.1, "centre_eV": -1.13, "lower_mark_eV": -4.8, "upper_mark_eV": -0.1}, "Au 5d": {"electrons_per_atom": 9.5, "centre_eV": -4.93, "lower_mark_eV": -5.1, "upper_mark_eV": -4.7}, "Zn 3d": {"electrons_per_atom": 9.9, "centre_eV": -7.1, "lower_mark_eV": -7.2, "upper_mark_eV": -7.0}}, "states_at_the_fermi_level_per_eV_per_atom": 0.99, "mean_states_per_eV_per_atom_in_ranges_from_the_fermi_level": {"−1.5 to 0 eV": 1.0, "−0.3 to 0 eV": 1.11, "0 to 0.3 eV": 0.97, "0 to 1.5 eV": 1.31}, "shares_at_the_fermi_level_percent": {"La 5d": 72, "La 4f": 8, "Au 5d": 1, "the rest": 19}, "states_at_the_fermi_level_per_eV_per_atom_of_its_element": {"La 5d": 1.07, "La 4f": 0.12, "Au 5d": 0.076, "Zn 3d": 0.016}}, "ground_state": {"method": "r²SCAN", "program": "our DFT code", "energy_above_hull_meV_per_atom": 41, "magnetic_order": "ferromagnetic", "kind_of_order_is_decided_in_this_method": false}, "notes_on_the_results": {"notes": ["Within 1.5 eV of the Fermi level the density of states, per eV and atom and averaged over about 0.1 eV, is highest (2.23) at the upper end of that range. Within 1.5 eV of the Fermi level it is lowest (0.63) at −1.25 eV.", "The remaining notes are on the crystal's structure and ground state.", "The magnetic order is undecided, since a rougher run with opposed spins, which are slight within the atomic spheres, ended near or below parallel spins and wasn't followed up. DFT often gives a metal weak moments that the real one lacks, so this one's may not be real."]}, "run_times": {"this_property": ["Our DFT code, r²SCAN single point with density of states, 2 runs (24 atoms, 105 k-points, 448-point k-mesh for the density of states, spin-polarised): 6.0 to 9.1 min each on 16 vCPUs."]}}